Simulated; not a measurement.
{"series": "Exchange of hydroxide, oxide or water for C₂H₂O₄, to give As(V) with n × oxalate, at a net charge of −1", "what_changes": "the number of ligands, n", "about": "These values are gathered from the members' own records, and the series may have further members that aren't given here. A pair of members is compared in the methods that have both. The methods disagree on it if two put it in opposite orders, each by more than any stated margin, and it's otherwise too close to tell if one is within that margin. Signs are counted likewise. A percentage is null where the mean size is within the margin. Agreement between methods doesn't show that they're right.", "quantities": [{"quantity": "log₁₀ K of exchange, with 12 outer waters", "methods_and_checks": ["Single points in def2-TZVPD and SMD water, with any CCSD(T) in a local approximation (DLPNO) and near its basis limit, on B3LYP-D4's structures and vibrations of the lowest forms that a learned potential proposed, at 25 °C. Any CCSD(T) has ωB97M-V's outer waters. All methods share their arrangements, which scatter by about 6 kJ/mol a solute, so small differences between members may be chance. We found too few measured constants of this sort to check it. As a rough guide, this is the check of our binding constants. Against 553 binding constants that were measured, or follow from measured constants, ωB97M-V's values with 12 outer waters were 2.5 powers of ten off on average (50% of their mean size), with a mean error of +1.8."], "members": [{"member": "n = 1", "note": "[AsO₂(OH)₂]⁻ + C₂H₂O₄ ⇌ [As(C₂O₄)(OH)₄]⁻.", "ωB97M-V": 0.6, "PBE0-D3(BJ)": -2.2, "r²SCAN-D4": -0.3, "CCSD(T)": -5.2}, {"member": "n = 2", "note": "[As(C₂O₄)(OH)₄]⁻ + C₂H₂O₄ ⇌ [As(C₂O₄)₂(OH)₂]⁻ + 2 H₂O.", "ωB97M-V": -0.9, "PBE0-D3(BJ)": -0.5, "r²SCAN-D4": -1.9, "CCSD(T)": 0.5}], "agreement": {"margin": 0.5, "all methods": {"on_each_member's_sign": {"agree": 0, "disagree": 1, "too_close_to_tell": 1}, "on_each_pair's_order": {"agree": 0, "disagree": 1}}, "PBE0-D3(BJ) against ωB97M-V": {"on_each_member's_sign": {"agree": 0, "disagree": 1, "too_close_to_tell": 1}, "on_each_pair's_order": {"agree": 0, "disagree": 1}, "mean_difference": -1.2, "mean_absolute_difference_as_percent_of_the_mean_size": 213.3, "mean_absolute_difference_in_changes_between_members_as_percent_of_their_mean_size": 213.3}, "r²SCAN-D4 against ωB97M-V": {"on_each_member's_sign": {"agree": 1, "disagree": 0, "too_close_to_tell": 1}, "on_each_pair's_order": {"agree": 1, "disagree": 0}, "mean_difference": -0.95, "mean_absolute_difference_as_percent_of_the_mean_size": 126.7, "mean_absolute_difference_in_changes_between_members_as_percent_of_their_mean_size": 6.7}, "CCSD(T) against ωB97M-V": {"on_each_member's_sign": {"agree": 0, "disagree": 1, "too_close_to_tell": 1}, "on_each_pair's_order": {"agree": 0, "disagree": 1}, "mean_difference": -2.2, "mean_absolute_difference_as_percent_of_the_mean_size": 480.0, "mean_absolute_difference_in_changes_between_members_as_percent_of_their_mean_size": 480.0}}}, {"quantity": "log₁₀ K of exchange, with no outer waters", "methods_and_checks": ["Single points in def2-TZVPD and SMD water, with any CCSD(T) in a local approximation (DLPNO) and near its basis limit, on B3LYP-D4's structures and vibrations of the lowest forms that a learned potential proposed, at 25 °C. Each species' form was chosen by ωB97M-V, allowing for outer waters, and so needn't be its lowest without them, or in another method. We found too few measured constants of this sort to check it. As a rough guide, this is the check of our binding constants. Against 553 binding constants that were measured, or follow from measured constants, ωB97M-V's values with no outer waters were 9.3 powers of ten off on average (185% of their mean size), with a mean error of +9.3."], "members": [{"member": "n = 1", "note": "[AsO₂(OH)₂]⁻ + C₂H₂O₄ ⇌ [As(C₂O₄)(OH)₄]⁻.", "ωB97M-V": 5.5, "PBE0-D3(BJ)": 4.7, "r²SCAN-D4": 6.8, "LC-ωPBE-D3(BJ)": 5.1, "CCSD(T)": -0.3}, {"member": "n = 2", "note": "[As(C₂O₄)(OH)₄]⁻ + C₂H₂O₄ ⇌ [As(C₂O₄)₂(OH)₂]⁻ + 2 H₂O.", "ωB97M-V": 3.6, "PBE0-D3(BJ)": 4.0, "r²SCAN-D4": 3.7, "LC-ωPBE-D3(BJ)": 4.3, "CCSD(T)": 5.1}], "agreement": {"margin": 0.5, "all methods": {"on_each_member's_sign": {"agree": 1, "disagree": 0, "too_close_to_tell": 1}, "on_each_pair's_order": {"agree": 0, "disagree": 1}}, "PBE0-D3(BJ) against ωB97M-V": {"on_each_member's_sign": {"agree": 2, "disagree": 0}, "on_each_pair's_order": {"agree": 1, "disagree": 0}, "mean_difference": -0.2, "mean_absolute_difference_as_percent_of_the_mean_size": 13.2, "mean_absolute_difference_in_changes_between_members_as_percent_of_their_mean_size": 63.2}, "r²SCAN-D4 against ωB97M-V": {"on_each_member's_sign": {"agree": 2, "disagree": 0}, "on_each_pair's_order": {"agree": 1, "disagree": 0}, "mean_difference": 0.7, "mean_absolute_difference_as_percent_of_the_mean_size": 15.4, "mean_absolute_difference_in_changes_between_members_as_percent_of_their_mean_size": 63.2}, "LC-ωPBE-D3(BJ) against ωB97M-V": {"on_each_member's_sign": {"agree": 2, "disagree": 0}, "on_each_pair's_order": {"agree": 1, "disagree": 0}, "mean_difference": 0.15, "mean_absolute_difference_as_percent_of_the_mean_size": 12.1, "mean_absolute_difference_in_changes_between_members_as_percent_of_their_mean_size": 57.9}, "CCSD(T) against ωB97M-V": {"on_each_member's_sign": {"agree": 1, "disagree": 0, "too_close_to_tell": 1}, "on_each_pair's_order": {"agree": 0, "disagree": 1}, "mean_difference": -2.15, "mean_absolute_difference_as_percent_of_the_mean_size": 80.2, "mean_absolute_difference_in_changes_between_members_as_percent_of_their_mean_size": 384.2}}}, {"quantity": "the product's shortest bond from the centre to that ligand, in Å", "methods_and_checks": ["B3LYP-D4 in C-PCM water, with no outer waters. Each species' form was chosen by ωB97M-V, allowing for outer waters, and so needn't be its lowest without them, or in another method."], "members": [{"member": "n = 1", "note": "In [As(C₂O₄)(OH)₄]⁻.", "B3LYP-D4": 1.966}, {"member": "n = 2", "note": "In [As(C₂O₄)₂(OH)₂]⁻.", "B3LYP-D4": 1.889}]}]}